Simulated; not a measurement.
{"series": "surface segregation, as the crystal changes (dopant: Bi; face: (001)-2×1; cover: none)", "what_changes": "the crystal", "about": "These values are gathered from the members' own records, and the series may have further members that aren't given here. A pair of members is compared in the methods that have both. The methods disagree on it if two put it in opposite orders, each by more than any stated margin, and it's otherwise too close to tell if one is within that margin. Signs are counted likewise. A percentage is null where the mean size is within the margin. Agreement between methods doesn't show that they're right.", "quantities": [{"quantity": "the segregation energy from a deep layer to the lowest site in the outermost layer of the atoms that it replaces, with any cover left in place, in eV", "methods_and_checks": ["Plane-wave PAW DFT on slabs in the DFT code, with no zero-point terms. The structures were relaxed with r²SCAN+rVV10, and any other method is a single point on those. This sort of step missed our check against measurements. Against 6 measured segregation enthalpies on Si(001) and Ge(001), r²SCAN+rVV10 was off by 0.29 eV on average (53% of their mean size), and too low in 4. On the same structures the error was 0.30 eV (53%) in HSE06-D3(BJ), 0.26 eV (47%) in rev-vdW-DF2, 0.28 eV (51%) in RPBE. Of 9 differences over 0.3 eV between those cases, r²SCAN+rVV10 had the right sign in 8, and was off by 0.39 eV (72%) on average. The references are all one laboratory's, from growth that may not have reached equilibrium, and no compound was checked. RPBE has no dispersion term, so can put a state that dispersion binds, as it does a large adsorbed molecule, far too high. The methods' agreement is therefore also counted without it. "], "members": [{"member": "Ge, in a cell of four dimers", "note": "Its own record lists a doubt.", "r²SCAN+rVV10": -1.67, "HSE06-D3(BJ)": -1.42, "rev-vdW-DF2": -1.67, "RPBE": -1.8}, {"member": "Si", "note": "Its own record lists a doubt. Its deep reference's carrier lies at the surface, so the value depends on that depth. The program warned of one of its states in HSE06-D3(BJ).", "r²SCAN+rVV10": -2.27, "HSE06-D3(BJ)": -2.14, "rev-vdW-DF2": -2.12, "RPBE": -2.2}], "agreement": {"margin": 0.03, "all methods but RPBE": {"on_each_member's_sign": {"agree": 2, "disagree": 0}, "on_each_pair's_order": {"agree": 1, "disagree": 0}}, "all methods": {"on_each_member's_sign": {"agree": 2, "disagree": 0}, "on_each_pair's_order": {"agree": 1, "disagree": 0}}, "HSE06-D3(BJ) against r²SCAN+rVV10": {"on_each_member's_sign": {"agree": 2, "disagree": 0}, "on_each_pair's_order": {"agree": 1, "disagree": 0}, "mean_difference": 0.19, "mean_absolute_difference_as_percent_of_the_mean_size": 9.6, "mean_absolute_difference_in_changes_between_members_as_percent_of_their_mean_size": 20.0}, "rev-vdW-DF2 against r²SCAN+rVV10": {"on_each_member's_sign": {"agree": 2, "disagree": 0}, "on_each_pair's_order": {"agree": 1, "disagree": 0}, "mean_difference": 0.075, "mean_absolute_difference_as_percent_of_the_mean_size": 3.8, "mean_absolute_difference_in_changes_between_members_as_percent_of_their_mean_size": 25.0}, "RPBE against r²SCAN+rVV10": {"on_each_member's_sign": {"agree": 2, "disagree": 0}, "on_each_pair's_order": {"agree": 1, "disagree": 0}, "mean_difference": -0.03, "mean_absolute_difference_as_percent_of_the_mean_size": 5.1, "mean_absolute_difference_in_changes_between_members_as_percent_of_their_mean_size": 33.3}}}, {"quantity": "the segregation energy from a deep layer to the lowest site in the second outermost layer of the atoms that it replaces, with any cover left in place, in eV", "methods_and_checks": ["Plane-wave PAW DFT on slabs in the DFT code, with no zero-point terms. The structures were relaxed with r²SCAN+rVV10, and any other method is a single point on those. This sort of step missed our check against measurements. Against 6 measured segregation enthalpies on Si(001) and Ge(001), r²SCAN+rVV10 was off by 0.29 eV on average (53% of their mean size), and too low in 4. On the same structures the error was 0.30 eV (53%) in HSE06-D3(BJ), 0.26 eV (47%) in rev-vdW-DF2, 0.28 eV (51%) in RPBE. Of 9 differences over 0.3 eV between those cases, r²SCAN+rVV10 had the right sign in 8, and was off by 0.39 eV (72%) on average. The references are all one laboratory's, from growth that may not have reached equilibrium, and no compound was checked. RPBE has no dispersion term, so can put a state that dispersion binds, as it does a large adsorbed molecule, far too high. The methods' agreement is therefore also counted without it. "], "members": [{"member": "Ge, in a cell of four dimers", "note": "Its own record lists a doubt.", "r²SCAN+rVV10": -0.73, "HSE06-D3(BJ)": -0.69, "rev-vdW-DF2": -0.64, "RPBE": -0.63}, {"member": "Si", "note": "Its own record lists a doubt. Its deep reference's carrier lies at the surface, so the value depends on that depth. The program warned of one of its states in HSE06-D3(BJ).", "r²SCAN+rVV10": -0.63, "HSE06-D3(BJ)": -0.59, "rev-vdW-DF2": -0.61, "RPBE": -0.65}], "agreement": {"margin": 0.03, "all methods but RPBE": {"on_each_member's_sign": {"agree": 2, "disagree": 0}, "on_each_pair's_order": {"agree": 0, "disagree": 0, "too_close_to_tell": 1}}, "all methods": {"on_each_member's_sign": {"agree": 2, "disagree": 0}, "on_each_pair's_order": {"agree": 0, "disagree": 0, "too_close_to_tell": 1}}, "HSE06-D3(BJ) against r²SCAN+rVV10": {"on_each_member's_sign": {"agree": 2, "disagree": 0}, "on_each_pair's_order": {"agree": 1, "disagree": 0}, "mean_difference": 0.04, "mean_absolute_difference_as_percent_of_the_mean_size": 5.9, "mean_absolute_difference_in_changes_between_members_as_percent_of_their_mean_size": 0.0}, "rev-vdW-DF2 against r²SCAN+rVV10": {"on_each_member's_sign": {"agree": 2, "disagree": 0}, "on_each_pair's_order": {"agree": 0, "disagree": 0, "too_close_to_tell": 1}, "mean_difference": 0.055, "mean_absolute_difference_as_percent_of_the_mean_size": 8.1, "mean_absolute_difference_in_changes_between_members_as_percent_of_their_mean_size": 70.0}, "RPBE against r²SCAN+rVV10": {"on_each_member's_sign": {"agree": 2, "disagree": 0}, "on_each_pair's_order": {"agree": 0, "disagree": 0, "too_close_to_tell": 1}, "mean_difference": 0.04, "mean_absolute_difference_as_percent_of_the_mean_size": 8.8, "mean_absolute_difference_in_changes_between_members_as_percent_of_their_mean_size": 120.0}}}]}